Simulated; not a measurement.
{"formula": "BaCa2Ag2", "space_group": "P2_1/m", "property": "optical response and colour of a metal", "method": {"name": "r²SCAN", "program": "dft", "known_error": "In our tests on 21 metals, its reflectance near 633 nm missed the measured one by 4 percentage points in the median, but by 19 to 28 in copper, TiN and AuAl₂, and in an earlier test by 38 in VN."}, "notes": ["The spectrum is that of independent particles, without local fields or spin–orbit coupling. The free electrons' damping isn't calculated, but taken as 0.1 eV. The transitions between bands are smeared by 0.1 eV, and their lifetimes, which would smooth peaks and dips, are left out.", "A reflectance is a flat surface's at normal incidence, and the colour is that of its mirror reflection in daylight. They and ε are means over polarisations. The film is free-standing and has that mean ε, and the sunlight is AM1.5G. The sphere is far smaller than the wavelength, and a value for a range is a mean over photon energy.", "r²SCAN puts the filled d bands of Ag too high, so any transitions from them begin too low, in a true metal by some tenths of an eV.", "The lowest plasmon is taken as the first energy at which ε₁ rises through zero with an ε₂ under 2, or under 5 if that zero is sharp. The strongest peak of energy loss can lie far higher."], "values": {"unscreened_plasma_energy_of_free_electrons_eV": 2.85, "least_unscreened_plasma_energy_over_polarisations_eV": 2.25, "polarisation_of_plasmon_and_onset": "in the direction in which the crystal conducts best", "lowest_plasmon_eV": 4.73, "interband_onset_eV": null, "width_of_clear_window_above_plasmon_eV": 0.0, "reflectance_percent": {"450 nm": 50, "550 nm": 59, "633 nm": 65, "650 nm": 66}, "permittivity_at_633_nm": {"ε1": -8.2, "ε2": 8.2}, "interband_ε2": {"0.5 eV": 53, "0.75 eV": 41, "1 eV": 31, "1.25 eV": 23, "1.5 eV": 16, "2 eV": 7.7, "3 eV": 4.4, "5 eV": 2.6}, "plasmonic_quality_−ε1/ε2_at_633_nm": 1.0, "colour_CIELAB": {"L*": 82, "a*": 0, "b*": 10, "C*": 10}, "sunlight_absorbed_by_an_opaque_piece_percent": 37, "daylight_through_a_10_nm_film_percent": 50, "width_of_hyperbolic_range_eV": 0.0, "absorption_of_a_small_sphere_in_water_um2_per_um3": {"400 to 700 nm": 45, "700 to 1350 nm": 6.7}, "mean_interband_ε2_from_800_to_2500_nm": 31}, "structure": {"cell": {"a": 5.721, "b": 5.061, "c": 12.022, "beta": 102.72}, "sites": [["Ba", "2e", 0.2537, 0.25, 0.2314], ["Ca", "2e", 0.308, 0.25, 0.8898], ["Ca", "2e", 0.7718, 0.25, 0.5122], ["Ag", "2e", 0.3294, 0.25, 0.6337], ["Ag", "2e", 0.8566, 0.25, 0.9844]], "relaxed_in": "r²SCAN", "starting_structure": "a calculated one from the Alexandria database"}, "ground_state": {"method": "r²SCAN", "program": "dft", "energy_above_hull_meV_per_atom": 51, "magnetic_order": "none"}, "notes_on_the_results": {"notes": ["The free electrons' plasma energy is 2.85 eV (3.4 along b, 2.7 at 5° from a and 2.3 nearly perpendicular to the ab plane). The plasmon is given for light polarised in the direction in which the crystal conducts best. With the transitions between bands, the lowest plasmon lies at 4.73 eV, where that polarisation's ε₁ rises through zero and ε₂, with the free electrons' part, is 1.8.", "Up to 8 eV, the mean ε₂ of the transitions between bands has a local peak of 3.4 at 5.6 eV. For light polarised in the direction in which the crystal conducts best, the ε₂ of the transitions between bands is already over 1 at 0.3 eV, the lowest energy that is looked at, so no onset is given. It is over 1 at the plasmon, so no clear window, in which it would stay under 1, opens there.", "At 633 nm, by axis, ε is −11 + 7.8i along b, −8.9 + 9.0i at 44° from a and −5.2 + 7.8i at 31° from c. Depending on the polarisation, the reflectance runs from 59 to 72%, a contrast of 14 points by the unrounded values.", "Between 0.5 and 5 eV, a small sphere of it in water absorbs with its most prominent peak at 4.00 eV, where its cross-section for each volume is 92 μm² per μm³ and ε is −1.5 + 2.7i for the polarisation that absorbs most. The sphere's plasmon needs ε₁ near −3.5 and a small ε₂.", "From 5.30 eV to 5.73 eV, ε₁ is negative for one polarisation and positive for another, and that is the widest of several such stretches. But to count as hyperbolic it has to be larger in size than ε₂ in both, and no such range is 0.05 eV wide. Within that stretch it comes nearest at 5.61 eV, where ε is −0.32 + 3.2i at 38° from c and 0.33 + 3.3i along b."]}, "run_times": {"this_property": ["r²SCAN single point with independent-particle optics (10 atoms, 180 k-points, 90-point k-mesh for the optics, 191 bands, k·p interpolation between the k-points): 95 s on 16 vCPUs (Intel Xeon)."]}}